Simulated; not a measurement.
{"formula": "Hf2Pd3Au4", "space_group": "C2/m", "property": "optical response and colour of a metal", "method": {"name": "r²SCAN", "program": "dft", "known_error": "In our tests on 21 metals, its reflectance near 633 nm missed the measured one by 4 percentage points in the median, but by 19 to 28 in copper, TiN and AuAl₂, and in an earlier test by 38 in VN."}, "notes": ["The spectrum is that of independent particles, without local fields or spin–orbit coupling. The free electrons' damping isn't calculated, but taken as 0.1 eV. The transitions between bands are smeared by 0.1 eV, and their lifetimes, which would smooth peaks and dips, are left out.", "A reflectance is a flat surface's at normal incidence, and the colour is that of its mirror reflection in daylight. They and ε are means over polarisations. The film is free-standing and has that mean ε, and the sunlight is AM1.5G. The sphere is far smaller than the wavelength, and a value for a range is a mean over photon energy.", "r²SCAN puts the filled d bands of Au too high, so any transitions from them begin too low, in a true metal by some tenths of an eV.", "The lowest plasmon is taken as the first energy at which ε₁ rises through zero with an ε₂ under 2, or under 5 if that zero is sharp. The strongest peak of energy loss can lie far higher. Over 8 eV ε₁ often grazes zero, so the plasmon can be many eV wide, and another zero could have counted. Its energy hasn't been tested against measurement."], "values": {"unscreened_plasma_energy_of_free_electrons_eV": 3.56, "least_unscreened_plasma_energy_over_polarisations_eV": 3.17, "polarisation_of_plasmon_and_onset": "in the direction in which the crystal conducts best", "lowest_plasmon_eV": 11.51, "interband_onset_eV": null, "reflectance_percent": {"450 nm": 50, "550 nm": 49, "633 nm": 49, "650 nm": 48}, "permittivity_at_633_nm": {"ε1": 8.3, "ε2": 19}, "interband_ε2": {"0.5 eV": 47, "0.75 eV": 35, "1 eV": 25, "1.25 eV": 19, "1.5 eV": 21, "2 eV": 20, "3 eV": 18, "5 eV": 9.6}, "colour_CIELAB": {"L*": 75, "a*": 1, "b*": -1, "C*": 1}, "sunlight_absorbed_by_an_opaque_piece_percent": 48, "daylight_through_a_10_nm_film_percent": 23, "width_of_hyperbolic_range_eV": 0.0, "absorption_of_a_small_sphere_in_water_um2_per_um3": {"400 to 700 nm": 11, "700 to 1350 nm": 5.4}, "mean_interband_ε2_from_800_to_2500_nm": 28}, "structure": {"cell": {"a": 9.342, "b": 3.992, "c": 8.745, "beta": 110.97}, "sites": [["Hf", "4i", 0.3295, 0, 0.7685], ["Pd", "2a", 0, 0, 0], ["Pd", "4i", 0.3283, 0, 0.4391], ["Au", "4i", 0.0034, 0, 0.3341], ["Au", "4i", 0.3346, 0, 0.1096]], "relaxed_in": "r²SCAN", "starting_structure": "a calculated one from the Alexandria database"}, "ground_state": {"method": "r²SCAN", "program": "dft", "energy_above_hull_meV_per_atom": 5, "magnetic_order": "none"}, "notes_on_the_results": {"notes": ["The free electrons' plasma energy is 3.56 eV (4.0 along b, 3.4 at 23° from a and 3.2 at 44° from c). The plasmon is given for light polarised in the direction in which the crystal conducts best. That polarisation's ε₁ first rises through zero at 1.04 eV, but with an ε₂ of 24 that is too damped to count as a plasmon. The lowest zero that is sharp, or has little loss, is the plasmon at 11.51 eV.", "For light polarised in the direction in which the crystal conducts best, the ε₂ of the transitions between bands is already over 1 at 0.3 eV, the lowest energy that is looked at, so no onset is given. A clear window, in which it stays under 1 just above the plasmon, is looked for only where the plasmon lies under 5 eV.", "At 633 nm, depending on the polarisation, the reflectance runs from 43 to 52%, a contrast of 9 points.", "The absorption of a small sphere of it in water has no strong, clear peak between 0.5 and 5 eV, but rises to 55 μm² per μm³ by 5 eV. The sphere's plasmon needs ε₁ near −3.5 and a small ε₂.", "From 0.40 eV to 1.19 eV, ε₁ is negative for one polarisation and positive for another, and that is the widest of several such stretches. But to count as hyperbolic it has to be larger in size than ε₂ in both, and no such range is 0.05 eV wide. Within that stretch it comes nearest at 1.06 eV, where ε is −6.5 + 24i at 4° from c and 6.4 + 25i nearly perpendicular to the bc plane."]}, "run_times": {"this_property": ["r²SCAN single point with independent-particle optics (9 atoms, 480 k-points, 240-point k-mesh for the optics, 163 bands, k·p interpolation between the k-points): 59 s on 16 vCPUs (AMD EPYC)."]}}